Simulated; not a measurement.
{"formula": "Ga2BiAs", "space_group": "I-42d", "property": "phonon-limited electrical resistivity", "method": {"name": "An attempt at harmonic phonons and their coupling to the electrons by linear response in PBEsol, with spin–orbit coupling", "program": "dft", "known_error": "In our tests on 16 heavy metals it gave 0.6 to 1.3 times the measured resistivities, and typically 0.85 times."}, "notes": ["It's in PBEsol since we don't run r²SCAN's linear response with spin–orbit coupling."], "caution": "Some of these results are doubtful; see the notes after them.", "structure": {"cell": {"a": 5.99, "c": 11.867}, "sites": [["Ga", "8d", 0.2852, 0.25, 0.125], ["Bi", "4a", 0, 0, 0], ["As", "4b", 0, 0, 0.5]], "relaxed_in": "r²SCAN+rVV10", "starting_structure": "a calculated one from the Alexandria database"}, "values": {"resistivity_300K_microohm_cm": null}, "ground_state": {"method": "r²SCAN+rVV10", "program": "dft", "energy_above_hull_meV_per_atom": 33, "magnetic_order": "none"}, "notes_on_the_results": {"notes": ["No value is given. On its mesh of k-points, and without spin–orbit coupling, PBEsol gives it a gap of about 0.1 eV, so the linear response wasn't started. The crystal may be a semiconductor, or a semimetal whose small pockets that mesh misses.", "The run wasn't on the structure given, but on the one to which it relaxes again in PBEsol without dispersion forces or spin–orbit coupling.", "The remaining notes are on the crystal's structure and ground state.", "The ground state's bands, in r²SCAN+rVV10, touch or overlap only slightly, and that functional can close a real gap."]}, "run_times": {"this_property": ["PBEsol single point, 2 runs (8 atoms): 7 s (75 k-points) and 7 s (200 k-points) on 4 vCPUs (AMD EPYC).", "PBEsol relaxation (8 atoms, 200 k-points, 5 steps): 16 s on 4 vCPUs (AMD EPYC).", "Together these used 2.0 vCPU-minutes."]}}